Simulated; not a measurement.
{"formula": "MgIr2Ga", "space_group": "Fm-3m", "property": "relaxed structure and formation energy", "method": {"name": "r²SCAN", "program": "our DFT code", "known_error": "On alloys and other crystals with few anions or none in our tests, it missed measured formation enthalpies by 0.05 eV per atom and volumes by 1.5% on average. Its competing phases and elements may have used any of our builds. Put on one zero, their energies agreed within 0.13 meV per atom in nine of ten, but about one magnetic run in fifty ended in another state."}, "notes": ["A learned potential took the relaxation's first steps, and DFT finished it. No distortion of lower symmetry was looked for, except any that an order of spins or orbitals brings, so the crystal may be unstable against one.", "The values with spin–orbit coupling rest on a further run, with no atom moved. All the others leave it out. In our tests on six compounds, our DFT code and VASP differed by 0.01 eV per atom on average in the coupling's effect on the formation energy.", "In our tests the cohesive energies of 22 transition metals missed by 0.4 eV per atom on average, and a compound carries its elements' errors in proportion.", "The states at the Fermi level are averaged over about 0.1 eV.", "The formation energy is relative to hcp Mg, fcc Ir and α-Ga.", "Our list of phases has no other structure of this formula, so none was compared.", "The relaxed crystal is itself among the listed phases, one from the Materials Project."], "structure": {"cell": {"a": 6.08}, "sites": [["Mg", "4a", 0, 0, 0], ["Ir", "8c", 0.25, 0.25, 0.25], ["Ga", "4b", 0.5, 0.5, 0.5]], "relaxed_in": "r²SCAN", "before_relaxation": {"source": "a calculated one from the Open Quantum Materials Database", "space_group": "Fm-3m", "cell": {"a": 6.136}, "sites": [["Mg", "4a", 0, 0, 0], ["Ir", "8c", 0.25, 0.25, 0.25], ["Ga", "4b", 0.5, 0.5, 0.5]]}}, "values": {"formation_energy_eV_per_atom": -0.51, "energy_above_hull_meV_per_atom": 0, "cohesive_energy_eV_per_atom": 5.21, "band_gap_eV": 0.0, "states_at_fermi_level_per_eV_per_atom": 0.23, "unenhanced_sommerfeld_coefficient_mJ_per_K2_per_mol_of_atoms": 0.55, "density_g_per_cm3": 14.14, "volume_Å3_per_atom": 14.05, "magnetic_order": "none", "formation_energy_with_spin_orbit_eV_per_atom": -0.48, "band_gap_with_spin_orbit_eV": 0.0, "states_at_fermi_level_with_spin_orbit_per_eV_per_atom": 0.28, "dimensions_of_bonding": 3, "is_polar": false, "nearest_neighbours_Å": {"Ir–Ga": 2.63, "Mg–Ir": 2.63}, "neighbours": {"Mg": "8 Ir at 2.63 Å and 6 Ga at 3.04 Å", "Ir": "4 Mg at 2.63 Å, 4 Ga at 2.63 Å and 6 Ir at 3.04 Å", "Ga": "8 Ir at 2.63 Å and 6 Mg at 3.04 Å"}, "lowest_mixture_of_other_formulas": [{"formula": "MgIr4Ga3", "space_group": "R-3m", "share_of_atoms": 0.545, "formation_energy_eV_per_atom": -0.534, "structure_is_by_analogy": true}, {"formula": "Mg2Ir3", "space_group": "C2/m", "share_of_atoms": 0.227, "formation_energy_eV_per_atom": -0.377, "structure_is_from": "the Materials Project"}, {"formula": "Mg2Ir2Ga", "space_group": "P4/mbm", "share_of_atoms": 0.227, "formation_energy_eV_per_atom": -0.523, "structure_is_from": "OQMD"}], "energy_above_that_mixture_meV_per_atom": -14}, "notes_on_the_results": {"notes": ["The hull is built from a list of measured and predicted phases of these elements, in the same method. Most of those were relaxed by a learned potential and then loosely by DFT, which in a few left the potential's cell as it was. Where a further search of such a phase's structure and magnetic order ended lower and lowers the hull, that result counts.", "No lower state came from starting with parallel spins."]}, "run_times": {"relaxation_and_ground_state": ["The learned potential PET-MAD, first guess at the structure, which DFT may not use (4 atoms): 11 s on 4 vCPUs (AMD EPYC).", "Our DFT code, r²SCAN single point, 4 runs (4 atoms): from 4 s (8×8×8 k-mesh, light settings) to 7 s (6×6×6 k-mesh, spin-polarised) on 4 vCPUs (AMD EPYC), summing to 23 s.", "Our DFT code, r²SCAN relaxation, 2 runs (4 atoms): 7 s (9×9×9 k-mesh, 5 steps) and 10 s (16×16×16 k-mesh, 4 steps) on 4 vCPUs (AMD EPYC).", "Our DFT code, r²SCAN single point with band energies (4 atoms, 9×9×9 k-mesh, bands at 132 k-points): 6 s on 4 vCPUs (AMD EPYC).", "Our DFT code, r²SCAN single point with density of states (4 atoms, 14×14×14 k-mesh): 8 s on 4 vCPUs (AMD EPYC).", "Our DFT code, r²SCAN+SOC single point with density of states (4 atoms, 14×14×14 k-mesh): 7 s on 16 vCPUs (AMD EPYC).", "Together these used 6.2 vCPU-minutes."]}}